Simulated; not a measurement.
{"material": "amorphous Mg₀.₇Be₀.₃O₁ on 4H-SiC", "family": "amorphous insulators on GaN and silicon carbide", "design": {"channel": "4H-SiC", "host": "Mg", "guest": "Be", "share": 0.3, "nitrogen": 0}, "what": "one cell of amorphous Mg₀.₇Be₀.₃O₁", "formula": "Be21Mg49O70", "method": "Quenched from the melt with the learned potential PET-MAD, which also gave the vibrations, and relaxed with its cell in r²SCAN (our DFT code). The gap with vibrations is from one snapshot, so its difference from the gap at rest is noisy. A gap is at Γ. It passes over one filled level for every 20 anions, and up to as many empty ones that are spread over fewer than ten atoms. The optical permittivity is from r²SCAN in VASP.", "check_against_measurements": {"summary": "Barriers for holes were compared with 18 photoemission values from three groups, mostly of simple oxides on GaN. A change of insulator within one group's values was 0.63 eV off, against 1.03 eV for predicting no change, but among the metal oxides alone it was hardly better than predicting no change. Barriers for electrons failed the same check (1.6 eV off, no better than no change), and oxynitrides, the interface's own dipole and the other properties are unchecked.", "properties": {"barrier for holes": {"bar": "missed, with an error in a change of 0.63 eV, where 0.5 was allowed and predicting no change gives 1.03", "least_change_taken_as_resolved": "0.65 eV"}}, "failed": {"barrier for electrons": "an error in a change of 1.63 eV, against a bar of 0.50 and 1.60 for predicting no change"}}, "known_limit": "Against 12 measured cases on GaN and SiC, ten of this method's conduction edges were within about 0.8 eV, as often high as low. MgO's was about 3 eV too low, and that of an oxide of Al and Ti 1.5 eV too high. So a change in the barrier for electrons between insulators was no better than predicting none.", "caveats": ["By our own rule, a cell is partly crystallised if its cations' strongest Bragg peak is over half a perfect crystal's. Glassy ones have 0.15 to 0.4 of it, and some lie between.", "The hybrid's gaps of these glasses can miss those of real films by about 2 eV either way. Silica's is 9.9 eV against a measured 8.9 (Afanas'ev and Stesmans, 2000), and MgO's barriers on GaN are 2.3 eV for holes and 0.1 for electrons, against a measured 1.2 and 2.8 (Supardan and colleagues, 2019)."], "quench_ps": 15.0, "partly_crystallised": false, "density_g_cm3": 2.737, "optical_permittivity_zz": 2.794, "gap_ev": {"r2scan": 3.776, "hse06": 4.77, "dielectric_dependent_pbe0": 6.534, "dielectric_dependent_pbe0_with_vibrations": 6.293}, "cations": {"Be": {"anions_around": 3.429, "median_bond_angstrom": 1.584}, "Mg": {"anions_around": 4.449, "median_bond_angstrom": 2.008}}, "largest_force_left_ev_angstrom": 0.027, "structure_from_learned_potential": {"lattice_angstrom": [[11.463, 0.0, 0.0], [0.0, 11.463, 0.0], [0.0, 0.0, 11.463]], "sites_fractional": [["Mg", 0.8716, 0.5, 0.1483], ["O", 0.0968, 0.3275, 0.8392], ["O", 0.9233, 0.3846, 0.6776], ["Be", 0.6719, 0.7804, 0.9942], ["O", 0.3948, 0.1331, 0.6649], ["Mg", 0.0892, 0.6633, 0.1309], ["Be", 0.7939, 0.1334, 0.4901], ["O", 0.1132, 0.5783, 0.8452], ["O", 0.951, 0.5911, 0.5043], ["Be", 0.6921, 0.7198, 0.2097], ["O", 0.7487, 0.3065, 0.8295], ["O", 0.7387, 0.5789, 0.7126], ["O", 0.4773, 0.6709, 0.5677], ["Be", 0.707, 0.6905, 0.7881], ["O", 0.3722, 0.3008, 0.8313], ["O", 0.7623, 0.8086, 0.5407], ["Mg", 0.2146, 0.4446, 0.7931], ["Mg", 0.0569, 0.2207, 0.4471], ["Be", 0.4635, 0.0171, 0.6993], ["Mg", 0.5287, 0.415, 0.0763], ["O", 0.6321, 0.7829, 0.7353], ["O", 0.6181, 0.699, 0.0847], ["Be", 0.0182, 0.3069, 0.7324], ["Mg", 0.0407, 0.2575, 0.1557], ["O", 0.5508, 0.0781, 0.186], ["O", 0.7485, 0.4224, 0.4248], ["O", 0.2717, 0.9417, 0.609], ["O", 0.6852, 0.4449, 0.1435], ["Be", 0.4391, 0.5508, 0.8751], ["Be", 0.3101, 0.9871, 0.0729], ["O", 0.288, 0.0222, 0.2092], ["Mg", 0.3741, 0.489, 0.3153], ["Be", 0.9182, 0.062, 0.0203], ["Mg", 0.5197, 0.052, 0.4805], ["Mg", 0.9232, 0.6693, 0.9036], ["Be", 0.2974, 0.0822, 0.5685], ["O", 0.2688, 0.4413, 0.634], ["O", 0.8143, 0.6518, 0.2115], ["O", 0.5716, 0.9793, 0.6279], ["Mg", 0.2327, 0.7273, 0.4006], ["Mg", 0.1384, 0.5193, 0.5152], ["O", 0.3912, 0.6459, 0.7928], ["Be", 0.6906, 0.8728, 0.6472], ["O", 0.1901, 0.9248, 0.0466], ["O", 0.785, 0.1222, 0.9951], ["Mg", 0.8279, 0.2342, 0.6943], ["Be", 0.3542, 0.357, 0.9481], ["Mg", 0.7519, 0.9945, 0.8744], ["O", 0.546, 0.9145, 0.3895], ["O", 0.153, 0.3788, 0.1047], ["Mg", 0.055, 0.4429, 0.9627], ["O", 0.1617, 0.1271, 0.5469], ["O", 0.2469, 0.6654, 0.0634], ["Mg", 0.3864, 0.3137, 0.6582], ["Mg", 0.4786, 0.1684, 0.062], ["Mg", 0.9072, 0.4233, 0.5078], ["Mg", 0.6406, 0.5033, 0.312], ["O", 0.5555, 0.4965, 0.9133], ["O", 0.7248, 0.8593, 0.2136], ["O", 0.3268, 0.4912, 0.9408], ["Mg", 0.8882, 0.8183, 0.1695], ["O", 0.9884, 0.756, 0.0315], ["Mg", 0.9046, 0.9062, 0.5039], ["Mg", 0.097, 0.7067, 0.7095], ["Mg", 0.9323, 0.9146, 0.7441], ["Mg", 0.4763, 0.7056, 0.1767], ["Be", 0.1513, 0.9364, 0.5484], ["Mg", 0.8936, 0.0743, 0.2892], ["O", 0.5053, 0.4114, 0.3853], ["O", 0.1795, 0.8218, 0.8096], ["O", 0.7114, 0.1708, 0.591], ["Mg", 0.4989, 0.7534, 0.4183], ["Mg", 0.4799, 0.9301, 0.9472], ["Mg", 0.0746, 0.8768, 0.9414], ["Mg", 0.2642, 0.8138, 0.1645], ["Mg", 0.0612, 0.1439, 0.8699], ["O", 0.8059, 0.0178, 0.4257], ["Mg", 0.7021, 0.0035, 0.1217], ["Mg", 0.9326, 0.6449, 0.3423], ["O", 0.0311, 0.9537, 0.6143], ["O", 0.2883, 0.3348, 0.2808], ["O", 0.6025, 0.2643, 0.994], ["Be", 0.2497, 0.93, 0.7489], ["O", 0.6494, 0.9103, 0.9779], ["O", 0.3817, 0.3101, 0.0701], ["O", 0.0174, 0.5462, 0.2242], ["O", 0.3771, 0.0666, 0.9811], ["O", 0.4046, 0.9297, 0.7876], ["O", 0.1277, 0.7681, 0.2551], ["Mg", 0.4679, 0.7851, 0.7071], ["O", 0.3705, 0.7712, 0.3043], ["O", 0.6007, 0.6706, 0.3088], ["Mg", 0.447, 0.9484, 0.2511], ["O", 0.9216, 0.9874, 0.1417], ["Be", 0.6946, 0.1971, 0.9044], ["Mg", 0.7539, 0.2722, 0.0929], ["O", 0.9347, 0.7424, 0.7431], ["Be", 0.6698, 0.0691, 0.6837], ["Mg", 0.4172, 0.2538, 0.3617], ["O", 0.8951, 0.3334, 0.174], ["O", 0.3595, 0.1096, 0.4424], ["Mg", 0.1361, 0.4454, 0.2912], ["O", 0.1485, 0.9082, 0.4182], ["O", 0.7507, 0.701, 0.9137], ["O", 0.9909, 0.1739, 0.7118], ["O", 0.9344, 0.8242, 0.3536], ["Be", 0.2739, 0.3345, 0.1494], ["Mg", 0.1026, 0.0302, 0.1457], ["O", 0.6338, 0.1132, 0.8118], ["Be", 0.3222, 0.5572, 0.066], ["O", 0.887, 0.505, 0.9615], ["O", 0.7498, 0.165, 0.2362], ["O", 0.0336, 0.1455, 0.0332], ["O", 0.777, 0.9711, 0.7053], ["Be", 0.0913, 0.085, 0.6615], ["O", 0.5777, 0.1896, 0.3928], ["O", 0.1925, 0.6769, 0.5739], ["O", 0.4151, 0.8654, 0.0935], ["Be", 0.0638, 0.8441, 0.3389], ["Mg", 0.8258, 0.4538, 0.8016], ["Mg", 0.7116, 0.8775, 0.3827], ["O", 0.0624, 0.3863, 0.436], ["Be", 0.6246, 0.1431, 0.2785], ["O", 0.4205, 0.537, 0.1535], ["O", 0.1792, 0.0578, 0.781], ["Mg", 0.3345, 0.5992, 0.623], ["O", 0.0667, 0.1348, 0.2884], ["Mg", 0.693, 0.5656, 0.0082], ["Mg", 0.5895, 0.5533, 0.628], ["Mg", 0.6201, 0.3221, 0.4991], ["Mg", 0.8471, 0.6731, 0.6091], ["Mg", 0.2192, 0.0582, 0.3596], ["Mg", 0.2452, 0.6856, 0.8925], ["O", 0.9429, 0.9847, 0.8979], ["O", 0.2361, 0.5576, 0.3762], ["O", 0.5449, 0.3873, 0.6499], ["Mg", 0.5758, 0.3421, 0.8218], ["Mg", 0.3284, 0.1292, 0.8305], ["O", 0.8861, 0.224, 0.452], ["Mg", 0.8146, 0.3043, 0.3201]]}, "structure_after_r2scan": {"lattice_angstrom": [[11.558, 0.209, -0.088], [0.209, 11.457, 0.307], [-0.088, 0.307, 11.467]], "sites_fractional": [["Mg", 0.8908, 0.5031, 0.1432], ["O", 0.0727, 0.3209, 0.8249], ["O", 0.8975, 0.3749, 0.67], ["Be", 0.6693, 0.7858, 0.9911], ["O", 0.3729, 0.1435, 0.6755], ["Mg", 0.0984, 0.6634, 0.1388], ["Be", 0.8019, 0.131, 0.4823], ["O", 0.1306, 0.5626, 0.8345], ["O", 0.9502, 0.5812, 0.5074], ["Be", 0.6984, 0.721, 0.2093], ["O", 0.767, 0.3144, 0.8611], ["O", 0.7396, 0.5766, 0.7189], ["O", 0.4736, 0.6689, 0.5663], ["Be", 0.7012, 0.6862, 0.7888], ["O", 0.3318, 0.3115, 0.8413], ["O", 0.7689, 0.8028, 0.5412], ["Mg", 0.2011, 0.4183, 0.7739], ["Mg", 0.0541, 0.2164, 0.4391], ["Be", 0.4471, 0.0251, 0.7005], ["Mg", 0.5262, 0.4165, 0.0756], ["O", 0.6256, 0.7774, 0.724], ["O", 0.6201, 0.705, 0.086], ["Be", 0.9967, 0.2956, 0.7195], ["Mg", 0.045, 0.2587, 0.1432], ["O", 0.5518, 0.0761, 0.1838], ["O", 0.7448, 0.4192, 0.4198], ["O", 0.2731, 0.9409, 0.6122], ["O", 0.6816, 0.4381, 0.147], ["Be", 0.4488, 0.5578, 0.8782], ["Be", 0.3091, 0.9944, 0.0735], ["O", 0.2925, 0.0248, 0.2083], ["Mg", 0.3704, 0.4989, 0.3224], ["Be", 0.9163, 0.0584, 0.0258], ["Mg", 0.515, 0.0501, 0.4733], ["Mg", 0.9161, 0.6792, 0.9103], ["Be", 0.289, 0.0868, 0.5717], ["O", 0.2733, 0.4412, 0.6272], ["O", 0.8196, 0.6483, 0.2049], ["O", 0.5577, 0.0044, 0.6327], ["Mg", 0.2344, 0.7299, 0.4042], ["Mg", 0.1345, 0.5219, 0.5206], ["O", 0.3955, 0.6479, 0.7888], ["Be", 0.7029, 0.8583, 0.6473], ["O", 0.193, 0.9335, 0.0456], ["O", 0.7835, 0.1136, 0.001], ["Mg", 0.8037, 0.2288, 0.7111], ["Be", 0.3407, 0.3672, 0.9583], ["Mg", 0.7566, 0.9945, 0.8726], ["O", 0.5476, 0.9122, 0.3912], ["O", 0.1601, 0.3688, 0.0802], ["Mg", 0.0615, 0.4417, 0.9484], ["O", 0.1505, 0.1139, 0.5452], ["O", 0.2511, 0.668, 0.0669], ["Mg", 0.3935, 0.3188, 0.6715], ["Mg", 0.4764, 0.1697, 0.0575], ["Mg", 0.9027, 0.4152, 0.5024], ["Mg", 0.6307, 0.5021, 0.3103], ["O", 0.5685, 0.5064, 0.9152], ["O", 0.7294, 0.8586, 0.2125], ["O", 0.3502, 0.5041, 0.9571], ["Mg", 0.8943, 0.8188, 0.1723], ["O", 0.9933, 0.7555, 0.033], ["Mg", 0.9123, 0.8952, 0.5003], ["Mg", 0.1015, 0.7081, 0.7121], ["Mg", 0.9301, 0.9098, 0.7442], ["Mg", 0.4838, 0.7101, 0.1812], ["Be", 0.1509, 0.9462, 0.5469], ["Mg", 0.8942, 0.0879, 0.2871], ["O", 0.4995, 0.4131, 0.3972], ["O", 0.1831, 0.8139, 0.8144], ["O", 0.7188, 0.1718, 0.5781], ["Mg", 0.504, 0.7506, 0.4185], ["Mg", 0.4729, 0.929, 0.9482], ["Mg", 0.084, 0.8746, 0.9429], ["Mg", 0.2688, 0.8138, 0.163], ["Mg", 0.0445, 0.1358, 0.8658], ["O", 0.8111, 0.0137, 0.4222], ["Mg", 0.6979, 0.005, 0.1188], ["Mg", 0.9321, 0.6376, 0.344], ["O", 0.0303, 0.9455, 0.6159], ["O", 0.2847, 0.3466, 0.28], ["O", 0.5986, 0.2611, 0.9856], ["Be", 0.2487, 0.9259, 0.7528], ["O", 0.6442, 0.9171, 0.9718], ["O", 0.386, 0.3128, 0.0786], ["O", 0.0264, 0.5435, 0.2303], ["O", 0.3757, 0.0716, 0.9789], ["O", 0.4008, 0.9291, 0.7905], ["O", 0.1309, 0.7782, 0.2508], ["Mg", 0.4609, 0.7894, 0.7007], ["O", 0.3731, 0.7652, 0.3074], ["O", 0.6096, 0.6732, 0.3111], ["Mg", 0.451, 0.949, 0.2473], ["O", 0.9285, 0.9867, 0.1512], ["Be", 0.7028, 0.1958, 0.9099], ["Mg", 0.7595, 0.2794, 0.0805], ["O", 0.9373, 0.7361, 0.7447], ["Be", 0.671, 0.0689, 0.6734], ["Mg", 0.4121, 0.2615, 0.3679], ["O", 0.8991, 0.3343, 0.1672], ["O", 0.353, 0.1153, 0.4478], ["Mg", 0.1398, 0.4413, 0.3101], ["O", 0.1447, 0.9099, 0.4178], ["O", 0.7462, 0.7061, 0.9128], ["O", 0.9744, 0.1634, 0.7051], ["O", 0.9398, 0.8113, 0.3562], ["Be", 0.2739, 0.3356, 0.149], ["Mg", 0.1015, 0.0276, 0.1479], ["O", 0.6717, 0.1335, 0.7959], ["Be", 0.3381, 0.5664, 0.0756], ["O", 0.9, 0.5114, 0.9613], ["O", 0.743, 0.1728, 0.2282], ["O", 0.0252, 0.1442, 0.0292], ["O", 0.7707, 0.9582, 0.7042], ["Be", 0.0794, 0.0767, 0.662], ["O", 0.5708, 0.1895, 0.3843], ["O", 0.1891, 0.6784, 0.5746], ["O", 0.4184, 0.8657, 0.0976], ["Be", 0.0645, 0.8438, 0.3383], ["Mg", 0.8402, 0.4541, 0.8072], ["Mg", 0.7151, 0.8782, 0.3811], ["O", 0.0658, 0.3804, 0.4511], ["Be", 0.6213, 0.1465, 0.2714], ["O", 0.4343, 0.5428, 0.1661], ["O", 0.1676, 0.0508, 0.7827], ["Mg", 0.3336, 0.5988, 0.6267], ["O", 0.0749, 0.1401, 0.2816], ["Mg", 0.6932, 0.5699, 0.0177], ["Mg", 0.5915, 0.5542, 0.631], ["Mg", 0.6221, 0.3164, 0.4974], ["Mg", 0.8524, 0.6628, 0.6139], ["Mg", 0.2229, 0.0574, 0.3559], ["Mg", 0.2515, 0.6663, 0.8914], ["O", 0.9397, 0.9799, 0.8985], ["O", 0.2298, 0.561, 0.3806], ["O", 0.552, 0.3867, 0.664], ["Mg", 0.6007, 0.361, 0.8324], ["Mg", 0.3032, 0.1372, 0.8348], ["O", 0.8875, 0.2168, 0.4256], ["Mg", 0.8017, 0.312, 0.3043]]}, "run_times": ["r²SCAN and HSE06 on the channel's crystal in our DFT code (8 atoms): 8 s on 16 vCPUs (Intel Xeon).", "melt, quench and vibrations of the glass with PET-MAD, 6 runs (140 atoms): 1,816 to 5,240 s each on 4 vCPUs (AMD EPYC, Intel Xeon).", "r²SCAN relaxation of the glass in our DFT code, 6 runs (140 atoms): 173 to 536 s each on 16 vCPUs (AMD EPYC, Intel Xeon).", "levels of the glass in our DFT code, once with HSE06 and twice with dielectric-dependent PBE0, 6 runs (140 atoms): 288 to 560 s each on 16 vCPUs (AMD EPYC, Intel Xeon).", "melt and quench of the insulator on the channel with PET-MAD, 10 runs (308 atoms): 666 to 1,912 s each on 16 vCPUs (AMD EPYC, Intel Xeon).", "r²SCAN relaxation of the stack in our DFT code, 10 runs (404 atoms): 232 to 418 s each on 16 vCPUs (Intel Xeon)."]}